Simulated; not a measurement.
{"formula": "BaMgO2", "space_group": "Cmcm", "property": "dielectric response", "method": {"name": "r²SCAN perturbation theory, at 0 K", "program": "dft", "known_error": "In our tests against measurements, in r²SCAN, electronic permittivities of main-group and closed-shell compounds were typically 4% too high (65 crystals), and static ones under 20 were 4% off (85, mostly measured at room temperature)."}, "notes": ["The indices and the reflectance, at normal incidence, hold well below the gap and above the vibrations, and the polarisability is by Clausius and Mossotti's relation. A single permittivity is a mean over directions, and the single index and the reflectance follow from the mean electronic permittivity. The principal indices are listed lowest first, and the birefringence is their spread.", "Tensors have x along a and y in the plane of a and b, and a Born tensor is that of the atom at its site's listed position, with a row for each direction of the field. An element's sites are numbered in the structure's order.", "The listed frequencies are harmonic, at Γ and transverse, with each degenerate set given once. Stability away from Γ wasn't calculated.", "The remaining notes are on the crystal's structure and ground state.", "The gap in r²SCAN is typically 20 to 30% too narrow, by our tests."], "caution": "The crystal's structure or ground state is in some doubt; see the notes after the results.", "values": {"static_permittivity": 16.0, "electronic_permittivity": 3.6, "ionic_permittivity": 12.4, "refractive_index": 1.9, "principal_refractive_indices": [1.886, 1.899, 1.906], "birefringence": 0.02, "reflectance_below_the_gap": 0.096, "electronic_polarisability_Å3_per_formula_unit": 6.97, "static_permittivity_tensor": [[13.8, 0, 0], [0, 12.8, 0], [0, 0, 21.5]], "electronic_permittivity_tensor": [[3.61, 0, 0], [0, 3.63, 0], [0, 0, 3.56]], "born_charges_e": [{"site": "Ba", "mean": 2.61, "tensor": [[2.63, 0, 0], [0, 2.68, 0], [0, 0, 2.52]]}, {"site": "Mg", "mean": 1.84, "tensor": [[1.86, 0, 0], [0, 1.9, 0], [0, 0, 1.75]]}, {"site": "O1", "mean": -2.24, "tensor": [[-2.21, 0, 0], [0, -2.23, 0.18], [0, 0.34, -2.28]]}, {"site": "O2", "mean": -2.21, "tensor": [[-2.29, 0, 0], [0, -2.35, 0], [0, 0, -1.99]]}], "infrared_active_frequencies_cm-1": [88, 143, 185, 190, 275, 317, 400, 422, 462, 606, 666], "permittivity_that_each_adds": [4.01, 2.14, 2.26, 1.24, 0.72, 0.56, 0.69, 0.02, 0.55, 0.17, 0.07], "other_optical_frequencies_cm-1": [78, 84, 109, 193, 221, 234, 293, 438, 467, 471], "highest_polar_longitudinal_frequency_cm-1": 699}, "structure": {"cell": {"a": 3.484, "b": 12.075, "c": 5.985}, "sites": [["Ba", "4c", 0, 0.3717, 0.25], ["Mg", "4c", 0, 0.1039, 0.25], ["O", "4a", 0, 0, 0], ["O", "4c", 0, 0.6887, 0.25]], "relaxed_in": "r²SCAN", "starting_structure": "a calculated one from the Open Quantum Materials Database"}, "ground_state": {"method": "r²SCAN", "program": "dft", "energy_above_hull_meV_per_atom": 72, "magnetic_order": "none"}, "notes_on_the_results": {"notes": ["Of the 12.4 that the ions add to the mean permittivity, 4.01 comes from the vibration at 88 cm⁻¹ (kinetic energy 79% O and 14% Ba), 2.26 from that at 185 cm⁻¹ (53% O, 28% Ba and 19% Mg) and 2.14 from that at 143 cm⁻¹ (40% O, 31% Mg and 29% Ba). The polar vibrations' mean frequency, weighted by what each adds and taken over inverse squares, is 129 cm⁻¹.", "The lowest optical vibration's kinetic energy is 100% Ba, and the highest one's 85% O and 15% Mg.", "The structure's symmetry forbids piezoelectricity.", "The remaining notes are on the crystal's structure and ground state.", "The crystal's relaxation began in space group Pnma with 16 atoms in the primitive cell, and ended within 0.03 Å of the higher symmetry of space group Cmcm.", "Another structure of this formula, one from the Materials Project in space group P3_121, lies 17 meV per atom below the crystal."]}, "run_times": {"this_property": ["r²SCAN DFPT Γ-point phonons, permittivity and Born charges with their ground state (8 atoms, 80 k-points, further k-points of its own for the field's response): 12 s on 16 vCPUs (AMD EPYC)."]}}